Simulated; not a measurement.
{"material": "amorphous Ti₀.₉Al₀.₁O₁.₉₅ on Si", "family": "amorphous insulators on silicon, germanium and other cubic channels", "design": {"channel": "Si", "host": "Ti", "guest": "Al", "share": 0.1, "nitrogen": 0}, "what": "one cell of amorphous Ti₀.₉Al₀.₁O₁.₉₅", "formula": "Al4Ti32O70", "method": "Quenched from the melt with the learned potential PET-MAD, which also gave the vibrations, and relaxed with its cell in r²SCAN (our DFT code). The gap with vibrations is from one snapshot, so its difference from the gap at rest is noisy. A gap is at Γ. It passes over one filled level for every 20 anions, and up to as many empty ones that are spread over fewer than ten atoms. The number of empty levels that are passed over is 1 in r²SCAN, 1 in HSE06, and in dielectric-dependent PBE0 1 at rest and 2 in the snapshot. So those four gaps may not all end on the same level. With 1 empty level passed over in each, and the same filled ones, the gaps would be 3.51, 4.71, 5.44 and 5.02 eV. Our DFT code is version 0.2.0, and VASP is version 6.6.1, in our patched build r10. PET-MAD gives forces in two ways, as the gradient of its energy and by a quicker direct prediction, which needn't agree with it. This cell was quenched with the gradient, and the glasses in the method's own check against measurements with the direct forces. The optical permittivity is from r²SCAN in VASP.", "check_against_measurements": {"summary": "This method failed its check, against internal photoemission from one group on 12 channels and photoemission from seven groups on silicon. Between channels, a change in the insulator's conduction edge over the channel's valence edge was 0.68 eV off (root mean square), where 0.5 was allowed and predicting no change gives 0.70. A change of insulator was 0.69 eV off for electrons, against 0.64, and 0.87 for holes, against 0.92. Without silica, both were about twice as far off as predicting no change. Against internal photoemission, the conduction edges of insulators other than silica lay 0.5 eV too low on silicon, on average, and 0.5 eV too high on germanium. Barriers for holes were 0.7 eV too high on average, and Al₂O₃'s and HfO₂'s on silicon 0.9 to 2.3 eV too high. Nine of the alloy channels weren't compared, SiGe among them. The channel's gap, which the barrier for electrons subtracts, is unchecked, as are the density, the permittivity and the bonds.", "properties": {}}, "caveats": ["By our own rule, a cell is partly crystallised if its cations' strongest Bragg peak is over half a perfect crystal's. Glassy ones have 0.15 to 0.4 of it, and some lie between.", "The hybrid's gaps of these glasses can miss those of real films by about 2 eV either way. Silica's is 9.9 eV against a measured 8.9 (Afanas'ev and Stesmans, 2000)."], "quench_ps": 13.8, "partly_crystallised": false, "density_g_cm3": 2.967, "optical_permittivity_zz": 4.07, "gap_ev": {"r2scan": 3.511, "hse06": 4.714, "dielectric_dependent_pbe0": 5.442, "dielectric_dependent_pbe0_with_vibrations": 5.212}, "cations": {"Al": {"anions_around": 4.5, "median_bond_angstrom": 1.791}, "Ti": {"anions_around": 5.0, "median_bond_angstrom": 1.889}}, "largest_force_left_ev_angstrom": 0.048, "structure_from_learned_potential": {"lattice_angstrom": [[11.599, 0.0, 0.0], [0.0, 11.599, 0.0], [0.0, 0.0, 11.599]], "sites_fractional": [["O", 0.8195, 0.4213, 0.2497], ["Ti", 0.5362, 0.1127, 0.5345], ["O", 0.399, 0.5761, 0.0918], ["O", 0.0235, 0.7469, 0.9069], ["Ti", 0.5376, 0.2578, 0.1547], ["Ti", 0.3148, 0.2521, 0.3621], ["Ti", 0.5184, 0.7362, 0.7746], ["Ti", 0.9573, 0.2287, 0.9836], ["Ti", 0.8993, 0.1009, 0.2839], ["Ti", 0.8106, 0.4904, 0.0987], ["O", 0.1035, 0.5244, 0.9487], ["O", 0.7424, 0.9008, 0.547], ["O", 0.0467, 0.7689, 0.6397], ["O", 0.5317, 0.4256, 0.8549], ["O", 0.6818, 0.0165, 0.7793], ["O", 0.8294, 0.8497, 0.9991], ["O", 0.942, 0.5312, 0.7409], ["Ti", 0.0051, 0.8362, 0.7738], ["O", 0.8425, 0.6302, 0.1666], ["O", 0.4333, 0.9094, 0.0653], ["O", 0.9577, 0.3198, 0.8362], ["O", 0.0957, 0.9533, 0.8115], ["O", 0.4431, 0.771, 0.2303], ["Ti", 0.9013, 0.3893, 0.3771], ["O", 0.5225, 0.4478, 0.4617], ["O", 0.5288, 0.153, 0.8714], ["O", 0.0355, 0.9865, 0.277], ["O", 0.9965, 0.51, 0.4643], ["O", 0.1816, 0.0015, 0.0655], ["O", 0.0606, 0.3887, 0.3081], ["O", 0.8112, 0.0127, 0.3695], ["O", 0.4212, 0.2135, 0.4676], ["Ti", 0.8342, 0.4869, 0.6216], ["Ti", 0.4565, 0.0328, 0.8029], ["Ti", 0.7764, 0.0262, 0.6516], ["O", 0.2478, 0.5289, 0.2896], ["O", 0.8464, 0.8409, 0.21], ["O", 0.0071, 0.7519, 0.3971], ["O", 0.4808, 0.6526, 0.9082], ["Ti", 0.1781, 0.0353, 0.2127], ["O", 0.3116, 0.0639, 0.8477], ["Ti", 0.4284, 0.7426, 0.0534], ["O", 0.3911, 0.339, 0.2678], ["O", 0.6687, 0.7733, 0.3887], ["O", 0.673, 0.7587, 0.8337], ["O", 0.9143, 0.3845, 0.0321], ["O", 0.5245, 0.2963, 0.6463], ["Ti", 0.1735, 0.0463, 0.9116], ["Al", 0.6819, 0.9323, 0.3913], ["O", 0.2767, 0.7432, 0.0019], ["Ti", 0.9068, 0.7189, 0.0546], ["Ti", 0.7367, 0.8868, 0.8679], ["Ti", 0.967, 0.4774, 0.8846], ["O", 0.1788, 0.6081, 0.519], ["O", 0.3022, 0.9712, 0.2719], ["Ti", 0.2838, 0.6163, 0.6492], ["Ti", 0.6793, 0.1496, 0.918], ["O", 0.4547, 0.3721, 0.0715], ["Ti", 0.4542, 0.9582, 0.206], ["O", 0.3947, 0.7155, 0.6654], ["O", 0.2046, 0.3763, 0.114], ["Ti", 0.428, 0.373, 0.5539], ["Ti", 0.163, 0.6671, 0.9255], ["O", 0.2065, 0.6452, 0.781], ["O", 0.6169, 0.3106, 0.2785], ["O", 0.4788, 0.8765, 0.8228], ["Ti", 0.6437, 0.4449, 0.3564], ["Ti", 0.7168, 0.7448, 0.5409], ["O", 0.8496, 0.1352, 0.9367], ["O", 0.6084, 0.7055, 0.6334], ["Al", 0.6174, 0.3585, 0.7506], ["O", 0.6652, 0.9883, 0.9894], ["O", 0.9007, 0.2324, 0.3694], ["Ti", 0.5225, 0.5, 0.9848], ["Ti", 0.0116, 0.6672, 0.5243], ["O", 0.8964, 0.1137, 0.6808], ["Al", 0.105, 0.2974, 0.1955], ["Ti", 0.9877, 0.8283, 0.2621], ["Ti", 0.743, 0.9422, 0.119], ["O", 0.2567, 0.3629, 0.4601], ["O", 0.8873, 0.3426, 0.6089], ["O", 0.0428, 0.7536, 0.1382], ["O", 0.3535, 0.4764, 0.6452], ["Ti", 0.1602, 0.4839, 0.4054], ["O", 0.6056, 0.5708, 0.2772], ["O", 0.6251, 0.9175, 0.2318], ["Ti", 0.5922, 0.7259, 0.2409], ["O", 0.8586, 0.8883, 0.7557], ["O", 0.4725, 0.1166, 0.19], ["O", 0.6014, 0.7308, 0.0886], ["O", 0.8494, 0.6549, 0.5608], ["Al", 0.87, 0.2539, 0.7295], ["O", 0.4579, 0.0456, 0.6481], ["O", 0.1956, 0.1887, 0.2706], ["O", 0.6658, 0.4854, 0.0445], ["O", 0.6504, 0.2276, 0.0504], ["O", 0.5517, 0.0058, 0.4238], ["O", 0.7691, 0.4557, 0.4576], ["O", 0.7255, 0.2593, 0.7959], ["Ti", 0.3273, 0.4522, 0.164], ["O", 0.0046, 0.1969, 0.1456], ["O", 0.6859, 0.1284, 0.5712], ["O", 0.0987, 0.1769, 0.9301], ["O", 0.8066, 0.0748, 0.1575], ["O", 0.8713, 0.5858, 0.9652], ["O", 0.7043, 0.4697, 0.6948]]}, "structure_after_r2scan": {"lattice_angstrom": [[11.348, 0.405, -0.105], [0.405, 11.581, -0.583], [-0.105, -0.583, 11.794]], "sites_fractional": [["O", 0.8192, 0.4468, 0.2712], ["Ti", 0.5334, 0.1258, 0.5335], ["O", 0.3776, 0.5654, 0.0674], ["O", 0.9984, 0.7388, 0.9264], ["Ti", 0.5487, 0.2582, 0.1705], ["Ti", 0.3642, 0.1871, 0.3059], ["Ti", 0.5154, 0.7415, 0.7527], ["Ti", 0.9669, 0.2215, 0.9879], ["Ti", 0.9086, 0.0929, 0.2904], ["Ti", 0.8268, 0.4823, 0.1195], ["O", 0.1246, 0.5129, 0.9187], ["O", 0.7495, 0.9037, 0.5414], ["O", 0.0229, 0.7784, 0.6324], ["O", 0.5302, 0.4451, 0.8716], ["O", 0.6757, 0.0253, 0.778], ["O", 0.7873, 0.825, 0.9956], ["O", 0.929, 0.5484, 0.752], ["Ti", 0.9988, 0.8122, 0.7843], ["O", 0.789, 0.6477, 0.1645], ["O", 0.4406, 0.8844, 0.0718], ["O", 0.9419, 0.3257, 0.8604], ["O", 0.0853, 0.9295, 0.8278], ["O", 0.4783, 0.7915, 0.2615], ["Ti", 0.9153, 0.3953, 0.3823], ["O", 0.5175, 0.4492, 0.464], ["O", 0.5157, 0.1708, 0.8697], ["O", 0.0533, 0.98, 0.2686], ["O", 0.0012, 0.5047, 0.4808], ["O", 0.2032, 0.9994, 0.053], ["O", 0.0609, 0.4011, 0.3023], ["O", 0.8254, 0.0113, 0.3728], ["O", 0.4212, 0.219, 0.4534], ["Ti", 0.8179, 0.4873, 0.6351], ["Ti", 0.4683, 0.0448, 0.7864], ["Ti", 0.7742, 0.0289, 0.6562], ["O", 0.259, 0.5271, 0.2909], ["O", 0.8666, 0.8531, 0.1889], ["O", 0.985, 0.748, 0.3887], ["O", 0.4405, 0.6908, 0.8787], ["Ti", 0.168, 0.0578, 0.193], ["O", 0.318, 0.0345, 0.8299], ["Ti", 0.41, 0.7263, 0.0258], ["O", 0.3949, 0.3234, 0.2561], ["O", 0.6927, 0.7751, 0.3693], ["O", 0.6707, 0.7267, 0.8142], ["O", 0.9593, 0.3634, 0.0888], ["O", 0.5081, 0.3047, 0.6443], ["Ti", 0.1832, 0.0291, 0.9032], ["Al", 0.6964, 0.9338, 0.3813], ["O", 0.2476, 0.7493, 0.0213], ["Ti", 0.8889, 0.7172, 0.0654], ["Ti", 0.7061, 0.8722, 0.8568], ["Ti", 0.9758, 0.4814, 0.8745], ["O", 0.1726, 0.6256, 0.516], ["O", 0.3158, 0.0159, 0.2682], ["Ti", 0.2666, 0.6441, 0.652], ["Ti", 0.6753, 0.1555, 0.9134], ["O", 0.4773, 0.3769, 0.0885], ["Ti", 0.4644, 0.9374, 0.2147], ["O", 0.3701, 0.7482, 0.6639], ["O", 0.2083, 0.3714, 0.1052], ["Ti", 0.4129, 0.3864, 0.5467], ["Ti", 0.15, 0.6669, 0.93], ["O", 0.1708, 0.6864, 0.7813], ["O", 0.6397, 0.3042, 0.2918], ["O", 0.526, 0.8909, 0.8102], ["Ti", 0.6449, 0.4436, 0.3722], ["Ti", 0.7121, 0.7515, 0.5254], ["O", 0.8486, 0.1417, 0.9378], ["O", 0.5907, 0.7233, 0.6022], ["Al", 0.6011, 0.3691, 0.7533], ["O", 0.6621, 0.0003, 0.9822], ["O", 0.9196, 0.2364, 0.3654], ["Ti", 0.536, 0.4954, 0.0152], ["Ti", 0.9977, 0.6719, 0.516], ["O", 0.8972, 0.1092, 0.6957], ["Al", 0.0967, 0.3094, 0.178], ["Ti", 0.0015, 0.822, 0.2615], ["Ti", 0.743, 0.9563, 0.1082], ["O", 0.2582, 0.3843, 0.4727], ["O", 0.8809, 0.3437, 0.6379], ["O", 0.038, 0.7141, 0.1471], ["O", 0.3561, 0.5097, 0.6496], ["Ti", 0.17, 0.4861, 0.4053], ["O", 0.5956, 0.5658, 0.2885], ["O", 0.6435, 0.9244, 0.2197], ["Ti", 0.6169, 0.6975, 0.2308], ["O", 0.846, 0.8733, 0.7741], ["O", 0.487, 0.1196, 0.2069], ["O", 0.5682, 0.6598, 0.0764], ["O", 0.8368, 0.6524, 0.5613], ["Al", 0.86, 0.2545, 0.7452], ["O", 0.4562, 0.0571, 0.636], ["O", 0.2061, 0.2079, 0.2559], ["O", 0.6952, 0.4455, 0.0553], ["O", 0.6509, 0.2175, 0.0575], ["O", 0.5605, 0.0123, 0.417], ["O", 0.7707, 0.4461, 0.4735], ["O", 0.7124, 0.2673, 0.8019], ["Ti", 0.3261, 0.4482, 0.1612], ["O", 0.0376, 0.1671, 0.1376], ["O", 0.6869, 0.1347, 0.581], ["O", 0.1047, 0.1671, 0.9176], ["O", 0.8192, 0.0818, 0.1623], ["O", 0.8912, 0.5611, 0.9947], ["O", 0.682, 0.4768, 0.6989]]}, "run_times": ["r²SCAN and HSE06 on the channel's crystal in our DFT code (8 atoms): 26 s on 16 vCPUs (Intel Xeon).", "melt and quench of the insulator on the channel with PET-MAD, 10 runs (222 atoms): 589 to 4,146 s each on 16 vCPUs (AMD EPYC, Intel Xeon).", "r²SCAN relaxation of the stack in our DFT code, 10 runs (222 atoms): 184 to 561 s each on 16 vCPUs (AMD EPYC, Intel Xeon).", "melt, quench and vibrations of the glass with PET-MAD, on its energy's gradient, 6 runs (106 atoms): 1,972 to 2,192 s each on 4 vCPUs (Intel Xeon).", "r²SCAN relaxation of the glass in our DFT code, 6 runs (106 atoms): 150 to 600 s each on 16 vCPUs (AMD EPYC).", "levels of the glass in our DFT code, once with HSE06 and twice with dielectric-dependent PBE0, 6 runs (106 atoms): 259 to 404 s each on 16 vCPUs (AMD EPYC)."]}